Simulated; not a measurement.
{"formula": "TaV4Fe5", "space_group": "P4/mmm", "property": "optical response and colour of a metal", "method": {"name": "r²SCAN", "program": "dft", "known_error": "In our tests on 21 metals, its reflectance near 633 nm missed the measured one by 4 percentage points in the median, but by 19 to 28 in copper, TiN and AuAl₂, and in an earlier test by 38 in VN."}, "notes": ["The spectrum is that of independent particles, without local fields or spin–orbit coupling. The free electrons' damping isn't calculated, but taken as 0.1 eV. The transitions between bands are smeared by 0.1 eV, and their lifetimes, which would smooth peaks and dips, are left out.", "A reflectance is a flat surface's at normal incidence, and the colour is that of its mirror reflection in daylight. They and ε are means over polarisations. The film is free-standing and has that mean ε, and the sunlight is AM1.5G. The sphere is far smaller than the wavelength, and a value for a range is a mean over photon energy. The dip is the lowest clear local minimum from 390 to 750 nm, and its place is only rough.", "These are the figures of the magnetic order that is given, and can change much with that order. The plasma energy and colour can be far off if the moments are false.", "The lowest plasmon is taken as the first energy at which ε₁ rises through zero with an ε₂ under 2, or under 5 if that zero is sharp. The strongest peak of energy loss can lie far higher. Over 8 eV ε₁ often grazes zero, so the plasmon can be many eV wide, and another zero could have counted. Its energy hasn't been tested against measurement.", "The remaining notes are on the crystal's structure and ground state.", "r²SCAN puts the magnetic metals Cr, Fe and Co too low in energy beside many of their compounds, so one that has been made can seem unstable, most of all where that element is among its competing phases.", "r²SCAN can give a metal moments that are too large, or that the real one lacks, and can choose the wrong order."], "structure": {"cell": {"a": 2.947, "c": 14.966}, "sites": [["Ta", "1a", 0, 0, 0], ["V", "2g", 0, 0, 0.2056], ["V", "2g", 0, 0, 0.4019], ["Fe", "1d", 0.5, 0.5, 0.5], ["Fe", "2h", 0.5, 0.5, 0.1132], ["Fe", "2h", 0.5, 0.5, 0.3045]], "relaxed_in": "r²SCAN", "starting_structure": "a calculated one from the Alexandria database"}, "values": {"unscreened_plasma_energy_of_free_electrons_eV": 4.35, "least_unscreened_plasma_energy_over_polarisations_eV": 3.37, "polarisation_of_plasmon_and_onset": "across c", "lowest_plasmon_eV": 16.51, "interband_onset_eV": null, "reflectance_percent": {"450 nm": 51, "550 nm": 47, "633 nm": 51, "650 nm": 52}, "permittivity_at_633_nm": {"ε1": 1.1, "ε2": 18}, "dip_in_reflectance": {"wavelength_nm": 560, "reflectance_percent": 47}, "interband_ε2": {"0.5 eV": 90, "0.75 eV": 43, "1 eV": 28, "1.25 eV": 27, "1.5 eV": 25, "2 eV": 17, "3 eV": 23, "5 eV": 9.9}, "colour_CIELAB": {"L*": 75, "a*": 3, "b*": -3, "C*": 4}, "sunlight_absorbed_by_an_opaque_piece_percent": 41, "daylight_through_a_10_nm_film_percent": 25, "width_of_hyperbolic_range_eV": 0.0, "absorption_of_a_small_sphere_in_water_um2_per_um3": {"400 to 700 nm": 11, "700 to 1350 nm": 5.5}, "mean_interband_ε2_from_800_to_2500_nm": 37}, "ground_state": {"method": "r²SCAN", "program": "dft", "energy_above_hull_meV_per_atom": 87, "magnetic_order": "ferrimagnetic"}, "notes_on_the_results": {"notes": ["The free electrons' plasma energy is 4.35 eV (4.8 across c and 3.4 along c). The plasmon is given for light polarised across c, where the crystal conducts best. That polarisation's ε₁ first rises through zero at 1.88 eV, but with an ε₂ of 19 that is too damped to count as a plasmon. The lowest zero that is sharp, or has little loss, is the plasmon at 16.51 eV.", "Up to 8 eV, the mean ε₂ of the transitions between bands has local peaks of 24 at 3.3 eV and 5.2 at 7.2 eV. For light polarised across c, the ε₂ of the transitions between bands is already over 1 at 0.3 eV, the lowest energy that is looked at, so no onset is given. A clear window, in which it stays under 1 just above the plasmon, is looked for only where the plasmon lies under 5 eV.", "The absorption of a small sphere of it in water has no strong, clear peak between 0.5 and 5 eV, but rises to 50 μm² per μm³ by 5 eV. The sphere's plasmon needs ε₁ near −3.5 and a small ε₂.", "From 3.33 eV to 3.41 eV, ε₁ is negative for one polarisation and positive for another. But to count as hyperbolic it has to be larger in size than ε₂ in both, and no such range is 0.05 eV wide. Within that stretch it comes nearest at 3.37 eV, where ε is 0.69 + 24i across c and −0.58 + 24i along c."]}, "run_times": {"this_property": ["r²SCAN single point with independent-particle optics (10 atoms, 676 k-points, 338-point k-mesh for the optics, 171 bands, k·p interpolation between the k-points, spin-polarised): 3.9 min on 4 vCPUs (AMD EPYC)."]}}